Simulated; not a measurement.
{"formula": "C14H14F3NO2", "space_group": "P-1", "property": "Bader charges", "method": {"name": "r²SCAN+rVV10, with Bader's analysis of the density", "program": "our DFT code", "known_error": "In our tests on over 100 crystals, our DFT code's and VASP's mean charges of an element differed by 0.01 e in the median, and by about 0.3 e at most, in perchlorates, where our DFT code's match a calculation with all the electrons."}, "notes": ["Sites are numbered by element in the order of the structure's list, and are given only where an element's atoms differ by 0.05 e or more.", "A Bader charge is not an oxidation state: in a salt it's usually smaller, and in an alloy it also counts how the atoms share the space.", "Our own script averages the atoms' charges, and gives any maximum of the density on a bond between two like atoms of a non-metal or metalloid to those atoms.", "The remaining notes are on the crystal's structure and ground state.", "In a crystal of molecules, the gap in r²SCAN+rVV10 was typically 35 to 45% narrower than by G₀W₀ in our tests."], "structure": {"cell": {"a": 6.326, "b": 7.562, "c": 13.859, "alpha": 95.72, "beta": 93.47, "gamma": 112.64}, "sites": [["C", "2i", 0.007, 0.206, 0.1817], ["C", "2i", 0.0598, 0.3338, 0.099], ["C", "2i", 0.0819, 0.762, 0.5571], ["C", "2i", 0.0768, 0.0072, 0.8601], ["C", "2i", 0.0975, 0.1473, 0.7835], ["C", "2i", 0.1172, 0.8176, 0.465], ["C", "2i", 0.1876, 0.628, 0.7031], ["C", "2i", 0.2298, 0.6922, 0.6038], ["C", "2i", 0.2991, 0.8034, 0.4177], ["C", "2i", 0.3425, 0.0852, 0.8749], ["C", "2i", 0.3554, 0.2583, 0.8208], ["C", "2i", 0.3939, 0.9361, 0.8114], ["C", "2i", 0.4121, 0.6787, 0.5566], ["C", "2i", 0.446, 0.7333, 0.4638], ["H", "2i", -0.014, 0.226, 0.7889], ["H", "2i", -0.011, 0.0317, 0.9218], ["H", "2i", 0.0021, 0.8734, 0.4303], ["H", "2i", 0.0169, 0.5129, 0.6995], ["H", "2i", 0.0618, 0.2292, 0.4068], ["H", "2i", 0.0706, 0.0722, 0.7096], ["H", "2i", 0.2904, 0.199, 0.2401], ["H", "2i", 0.3147, 0.5722, 0.7275], ["H", "2i", 0.3278, 0.8506, 0.3465], ["H", "2i", 0.3853, 0.3856, 0.8728], ["H", "2i", 0.4345, 0.1161, 0.9477], ["H", "2i", 0.4101, 0.2769, 0.5717], ["H", "2i", 0.4796, 0.2984, 0.7673], ["H", "2i", 0.4715, 0.3746, 0.4076], ["O", "2i", 0.1976, 0.2777, 0.2508], ["O", "2i", 0.4129, 0.048, 0.2084], ["N", "2i", 0.196, 0.7842, 0.7766], ["F", "2i", 0.1054, 0.5192, 0.1314], ["F", "2i", 0.1197, 0.7267, 0.9712], ["F", "2i", 0.2429, 0.3285, 0.0562]], "relaxed_in": "r²SCAN+rVV10", "starting_structure": "a measured one from the Crystallography Open Database"}, "values": {"mean_charges_e": {"C": 0.32, "H": 0.09, "O": -1.23, "N": -1.25, "F": -0.68}, "charges_of_unlike_sites_e": {"C1": 0.99, "C2": 1.84, "C3": -0.05, "C4": 0.0, "C5": 0.0, "C6": -0.04, "C7": 0.35, "C8": -0.02, "C9": -0.04, "C10": 0.0, "C11": 0.0, "C12": 1.5, "C13": -0.04, "C14": -0.03, "H1": 0.05, "H2": 0.05, "H3": 0.03, "H4": 0.08, "H5": 0.07, "H6": 0.02, "H7": 0.65, "H8": 0.05, "H9": 0.06, "H10": 0.04, "H11": 0.06, "H12": 0.04, "H13": 0.03, "H14": 0.06, "O1": -1.2, "O2": -1.26}, "mean_basin_volumes_Å3": {"C": 8.7, "H": 6.2, "O": 16.8, "N": 10.4, "F": 15.0}}, "ground_state": {"method": "r²SCAN+rVV10", "program": "our DFT code", "energy_above_hull_meV_per_atom": 247, "magnetic_order": "none"}, "notes_on_the_results": {"notes": ["The remaining notes are on the crystal's structure and ground state.", "Its volume ends 6% smaller than in the measured structure from which it began. The calculation leaves out thermal and zero-point expansion."]}, "run_times": {"this_property": ["Our DFT code, r²SCAN+rVV10 single point with Bader charges (68 atoms, 72 k-points): 68 s on 16 vCPUs (Intel Xeon)."]}}